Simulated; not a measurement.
{"molecule": "MgCpPh", "what": "The cross section and rate for the ionisation of (cyclopentadienyl)(phenyl)magnesium by electrons, with its polarisability, in the gas", "formula": "C11H10Mg", "ligands": {"Cp": "cyclopentadienyl", "Ph": "phenyl"}, "about": "Each species is calculated as one molecule in vacuum, in its lowest form found. Molecules are chosen to fill series, and some have never been made.", "series": ["The ions of MgPhX, in the gas", "The ions of MgCpX, in the gas", "The ions of MgCp₂₋ₙPhₙ, in the gas"], "method": {"structure": "The lowest form found of the neutral, a singlet, from starts that the learned potential OrbMol-v2 proposed. It was relaxed in ωB97X-D3(BJ), in PySCF.", "cross_section": "The binary-encounter-Bethe (BEB) model of Kim and Rudd (Phys. Rev. A 50, 3954), a formula with no fitted constant, on the binding and kinetic energies of Hartree–Fock orbitals from PySCF 2.15.1. Those are in def2-TZVP. The level with the largest share (99%) of the orbital that ωB97X-D3(BJ)'s ion lacks is moved to ωB97M-V's vertical ionisation energy, as is any that lies above that, and the others keep Hartree–Fock's energies, which are often too deep. The rates depend strongly on those levels, so they're rougher than the peak. It's the total over all the ions that a collision gives, but leaves out excitation followed by autoionisation. Orbitals of like energies are listed together. Atoms beyond Ne have that basis uncontracted, and SBKJC core potentials, after Huo and Kim (Chem. Phys. Lett. 319, 576). Ionisation from those cores is left out.", "on_G₀W₀'s_levels": "The same sum, on ωB97X-D3(BJ)'s orbitals in that basis, with their binding energies from PySCF's G₀W₀ (density-fitted, by analytic continuation), and with no level moved. Each estimates a band of the photoelectron spectrum, without spin–orbit coupling, though beyond about 20 eV a real band often breaks up into satellites. Levels that DFT puts deeper than 40 eV only keep DFT's energies, and are marked so. A level's make-up is Löwdin's, in the free atoms' orbitals.", "dipole_and_polarisability": "ωB97M-V without its VV10 term, in PySCF, with all electrons in x2c-TZVPPall and diffuse functions. The polarisability is the electronic part alone, from the dipole in small static fields."}, "checks_against_measurements": ["On 13 measured peak cross sections of main-group molecules (etchants, CO2 and halides of Si, Ga, Ge and Sn), BEB on Hartree–Fock's levels is off by a mean of 1.54 Å² (20.6%), and it misses the limits that were set beforehand (20% in values, 50% in their differences, and 85% of those with the right sign). Its mean signed error is -9.8%, and its largest is 3.71 Å². Its differences between related molecules are 38% off, and 10 of the 11 that are clearly not zero have the right sign. On those 13, BEB on G₀W₀'s levels is off by 22.7%, and misses the limits too. On 7 more (alcohols, oxides of nitrogen and C2H2), which are too few to judge, the two are off by 12.5% and 20.6%, or 16.1% and 19.5% with a rough value for SiMe4.", "The rates, and the cross sections away from the peak, aren't checked.", "On 240 measured photoelectron bands up to 20 eV, of 50 small closed-shell molecules with no metal (matched in order), G₀W₀ is off by a mean of 0.24 eV (1.6%) and at most 1.0 eV, which passes the limit of 3% that was set beforehand. On 58 measured first bands of closed shells, many with heavy atoms, G₀W₀ is off by a mean of 0.15 eV (1.3%) and at most 0.5 eV, which passes the limit of 3% that was set beforehand. Radicals' aren't checked.", "On 16 measured polarisabilities (of hydrides, halides, three metallocenes and OsO4), ωB97M-V is off by a mean of 0.31 Å³ (3.6%), which passes the limit of 6% that was set beforehand, as do its trends. It had no case like this one, so this counts as unchecked."], "vertical_ionisation_energy_eV": {"ωB97M-V": 8.54, "PBE0-D3(BJ)": 8.24, "r²SCAN-D4": 8.04, "B2GP-PLYP-D3(BJ)": 8.6}, "Hartree–Fock_orbitals_[binding_eV,kinetic_eV,electrons]": [[8.4, 27.1, 2, "moved to the ionisation energy"], [8.6, 27.6, 2], [9.1, 27.1, 4], [10.1, 33.3, 2], [12.7, 37.3, 2], [13.0, 23.3, 2], [14.4, 35.6, 6], [15.1, 22.8, 2], [15.2, 33.5, 6], [16.1, 39.3, 2], [16.4, 33.6, 2], [18.3, 25.8, 2], [19.4, 25.8, 2], [20.3, 35.5, 4], [21.5, 38.7, 4], [26.4, 41.4, 6], [26.9, 41.9, 2], [30.5, 39.0, 2], [32.1, 37.4, 2], [305.4, 435.9, 22]], "BEB_cross_section_Å²": {"10 eV": 0.935, "12 eV": 2.77, "15 eV": 5.52, "20 eV": 10.9, "30 eV": 18.8, "50 eV": 25.1, "70 eV": 26.2, "100 eV": 25.2, "200 eV": 19.7, "500 eV": 11.4, "1000 eV": 6.89}, "its_peak": {"eV": 70, "Å²": 26.2}, "BEB_rate_coefficient_for_Maxwellian_electrons_m³_per_s": {"kT = 2 eV": {"value": 1.3e-15, "with_the_methods'_highest_and_lowest_ionisation_energies": [1.3e-15, 1.4e-15]}, "kT = 3 eV": {"value": 8.2e-15, "with_the_methods'_highest_and_lowest_ionisation_energies": [8.2e-15, 8.8e-15]}, "kT = 5 eV": {"value": 4.4e-14, "with_the_methods'_highest_and_lowest_ionisation_energies": [4.4e-14, 4.6e-14]}, "kT = 10 eV": {"value": 2e-13, "with_the_methods'_highest_and_lowest_ionisation_energies": [2e-13, 2e-13]}}, "on_G₀W₀'s_levels": {"G₀W₀_levels_[binding_eV,kinetic_eV,electrons,make-up]": [[8.7, 29.5, 4, "98% C 2p"], [9.1, 28.9, 4, "98% C 2p"], [9.1, 33.9, 2, "75% C 2p"], [11.6, 38.0, 2, "69% C 2p, 29% H 1s"], [12.0, 24.8, 2, "95% C 2p"], [13.0, 34.6, 2, "72% C 2p, 23% H 1s"], [13.3, 37.1, 4, "78% C 2p"], [13.7, 23.6, 2, "91% C 2p"], [13.9, 34.5, 6, "71% C 2p, 26% H 1s"], [14.3, 39.5, 2, "95% C 2p"], [14.9, 34.6, 2, "44% C 2p, 37% H 1s"], [16.6, 26.2, 2, "62% C 2p, 27% H 1s"], [17.7, 26.1, 2, "57% C 2p, 30% H 1s"], [18.1, 36.3, 4, "48% C 2p, 25% C 2s"], [18.8, 39.3, 4, "52% C 2p, 30% C 2s"], [22.7, 42.3, 8, "58% C 2s, 29% C 2p"], [25.7, 39.6, 2, "72% C 2s"], [27.1, 38.0, 2, "64% C 2s, 25% C 2p"], [279.4, 435.4, 22, "99% C 1s", "DFT's"]], "BEB_cross_section_Å²": {"10 eV": 1.0, "12 eV": 2.87, "15 eV": 6.41, "20 eV": 12.8, "30 eV": 21.7, "50 eV": 28.4, "70 eV": 29.5, "100 eV": 28.2, "200 eV": 21.8, "500 eV": 12.6, "1000 eV": 7.58}, "its_peak": {"eV": 68, "Å²": 29.5}, "BEB_rate_coefficient_for_Maxwellian_electrons_m³_per_s": {"kT = 2 eV": 1.4e-15, "kT = 3 eV": 9.2e-15, "kT = 5 eV": 5e-14, "kT = 10 eV": 2.3e-13}, "agreement": "Its first level, at 8.60 eV, is 1% above ωB97M-V's vertical ionisation energy. Its peak is 12% above that on Hartree–Fock's levels, and its rate at kT = 3 eV is 12% above theirs."}, "in_ωB97M-V": {"dipole_moment_D": 1.39, "mean_polarisability_Å³": 21.6}, "atoms_in_ωB97X-D3(BJ)_Å": "Mg 0.000 0.000 0.000; C 0.086 1.775 1.481; C -0.927 0.882 1.928; C -0.306 -0.353 2.265; C 1.091 -0.223 2.028; C 1.333 1.092 1.543; H -0.063 2.811 1.174; H -1.989 1.113 2.022; H -0.809 -1.235 2.665; H 1.846 -0.988 2.211; H 2.308 1.512 1.291; C -0.753 -1.962 -2.230; C -0.938 -2.420 -3.538; C -0.639 -1.586 -4.617; C -0.157 -0.299 -4.376; C 0.022 0.145 -3.062; C -0.268 -0.668 -1.945; H -1.000 -2.650 -1.411; H -1.316 -3.432 -3.717; H -0.781 -1.939 -5.644; H 0.081 0.363 -5.215; H 0.403 1.164 -2.916", "run_times": ["ωB97X-D3(BJ) relaxations of a neutral species, with its vibrations, and its single points in four functionals and with spin–orbit coupling, and its ions at that structure, its Hartree–Fock orbitals and its dipole in small fields, in PySCF (22 atoms): 819 s on 16 vCPUs (Intel Xeon).", "ωB97X-D3(BJ) single points of a neutral and its cation, with the neutral's Hartree–Fock orbitals and G0W0 levels, in PySCF (22 atoms): 128 s on 16 vCPUs (AMD EPYC)."]}